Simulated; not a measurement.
{"formula": "Ba2AsF7", "space_group": "C2/c", "property": "refractive index and optical absorption", "method": {"name": "r²SCAN by independent particles, moved to HSE06's gap, without excitons, local fields, phonons or spin–orbit coupling", "program": "dft", "known_error": "In our tests on 54 crystals with direct gaps over 1.2 eV, it missed the refractive index measured below the gap by 3% on average, while Abbe numbers were about a quarter too high, and absorption near the edge was often only half the measured."}, "notes": ["The onsets rest on HSE06's gap, which is too narrow in such halides, and leave out excitons, which lower a real edge and so take back part of that error. In our tests on five, that gap lay from 1.5 eV under the measured edge of absorption to 0.3 above it.", "Coordinates of k are in the reciprocal axes of the conventional cell.", "The remaining notes are on the crystal's structure and ground state.", "The gap of a halide in r²SCAN is typically 25 to 35% too narrow, by our tests."], "structure": {"cell": {"a": 13.875, "b": 7.133, "c": 8.829, "beta": 129.64}, "sites": [["Ba", "8f", 0.1944, 0.0449, 0.1006], ["As", "4e", 0, 0.3895, 0.25], ["F", "4e", 0, 0.1363, 0.25], ["F", "8f", 0.0886, 0.344, 0.1452], ["F", "8f", 0.1661, 0.3507, 0.5078], ["F", "8f", 0.1542, 0.1754, 0.7921]], "relaxed_in": "r²SCAN", "starting_structure": "a calculated one from the Alexandria database"}, "values": {"refractive_index_at_long_wavelengths": 1.58, "electronic_permittivity": 2.5, "refractive_index_at_589_nm": 1.6, "refractive_index_at_589_nm_by_polarisation": {"along b": 1.56, "at 53° from c": 1.61, "at 13° from a": 1.62}, "birefringence_at_long_wavelengths": 0.049, "birefringence_at_589_nm": 0.052, "abbe_number": 59, "onset_of_direct_absorption_at_1_per_μm_eV": 7.04, "onset_above_band_gap_eV": 0.06, "onset_of_direct_absorption_at_10_per_μm_eV": 7.18, "direct_absorption_at_589_nm_per_μm": 0, "efficiency_of_an_ideal_solar_cell_0.5_μm_thick_by_direct_absorption_percent": 0.0}, "ground_state": {"method": "r²SCAN", "program": "dft", "energy_above_hull_meV_per_atom": 50, "magnetic_order": "none"}, "notes_on_the_results": {"notes": ["Every transition is moved up by 1.00 eV, which makes the least direct gap 7.03 eV, as in HSE06. The band gap in HSE06 is 6.98 eV, and without phonons nothing is absorbed between the two.", "The transition across r²SCAN's least direct gap, at a point near k = (0, 0.38, 0), is weak: its Kane energy 2|p|²/m is 0.16 eV, as a mean over polarisations. The first transition at that point whose mean Kane energy is 1 eV or more lies 0.43 eV higher.", "Some polarisation reaches 1 per μm at 7.03 eV, and at 7.16 eV all of them do, a spread of 0.12 eV. The first polarisation lies along b and the last perpendicular to the ab plane, 90° apart.", "Up to 14 eV, the mean ε₂, smoothed, has 5 peaks, of which the lowest in energy and the most prominent are 2.8 at 7.9 eV, 1.2 at 8.8 eV, 2.8 at 11.1 eV and 3.5 at 12.4 eV."]}, "run_times": {"this_property": ["HSE06 single point with band energies (20 atoms, 3×3×3 k-mesh, bands at 6 k-points): 32 s on 16 vCPUs (AMD EPYC).", "r²SCAN single point with independent-particle optics, 2 runs (20 atoms, 48 k-points): 26 s (1 k-point for the optics, 66 empty bands) and 20 min (93 empty bands) on 4 vCPUs (AMD EPYC).", "Together these used 91 vCPU-minutes."]}}